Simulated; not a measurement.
{"series": "Loss of acac from M(acac)2 as a radical, in the gas", "what_changes": "the central atom, M", "about": "These values are gathered from the members' own records, and the series may have further members that aren't given here. A pair of members is compared in the methods that have both. The methods disagree on it if two put it in opposite orders, each by more than any stated margin, and it's otherwise too close to tell if one is within that margin. Signs are counted likewise. A percentage is null where the mean size is within the margin. Agreement between methods doesn't show that they're right.", "quantities": [{"quantity": "the reaction's enthalpy at 298 K, in kJ/mol", "methods_and_checks": [{"for": ["Mg(acac)2", "Ca(acac)2", "Sr(acac)2", "Ba(acac)2", "Zn(acac)2", "Ge(acac)2", "Sn(acac)2"], "about": "Single points, in Gaussian bases, on PBE0-D3(BJ) structures, with shared vibrational and spin–orbit terms. CCSD(T) is in a triple-zeta basis, with MP2's correction to quadruple zeta. A member may never have been made. The check that follows covers only the members that are marked as within it. On 36 measured main-group bond enthalpies (nearly all to H, halogens or alkyls, and none of them to Ga or In), ωB97M-V is off by a mean of 10 kJ/mol (3.1%), and passes the marks that were set beforehand."}, {"for": ["Mn(acac)2", "Fe(acac)2", "Ru(acac)2", "Co(acac)2", "Ni(acac)2", "Pd(acac)2", "Pt(acac)2", "Cu(acac)2"], "about": "Single points, in Gaussian bases, on PBE0-D3(BJ) structures, with shared vibrational and spin–orbit terms. CCSD(T) is in a triple-zeta basis, with MP2's correction to quadruple zeta. A member may never have been made. The check that follows covers only the members that are marked as within it. On 30 measured transition metals' bond enthalpies (nearly all to F, Cl or methyl, and none of them to Zr or Hf), ωB97M-V is off by a mean of 18 kJ/mol (4.8%), and passes the marks that were set beforehand."}], "members": [{"member": "Mg(acac)2", "ωB97M-V": 531.4, "PBE0-D3(BJ)": 509.1, "r²SCAN-D4": 513.2, "ωB97M(2)": 515.2, "CCSD(T)": 526.4}, {"member": "Ca(acac)2", "ωB97M-V": 520.2, "PBE0-D3(BJ)": 503.1, "r²SCAN-D4": 506.6, "ωB97M(2)": 507.4, "CCSD(T)": 515.2}, {"member": "Sr(acac)2", "ωB97M-V": 495.0, "PBE0-D3(BJ)": 477.9, "r²SCAN-D4": 479.6, "ωB97M(2)": 484.1, "CCSD(T)": 491.7}, {"member": "Ba(acac)2", "ωB97M-V": 480.7, "PBE0-D3(BJ)": 462.6, "r²SCAN-D4": 462.2, "ωB97M(2)": 469.7, "CCSD(T)": 468.0}, {"member": "Mn(acac)2", "ωB97M-V": 449.1, "PBE0-D3(BJ)": 431.8, "r²SCAN-D4": 428.4, "ωB97M(2)": 438.3}, {"member": "Fe(acac)2", "note": "In ωB97M-V, Fe(acac) is a mixture of spins (⟨S²⟩ is 4.05, against 3.75 for a pure quartet), and its energy isn't corrected for that. The methods disagree on the spin of Fe(acac): the sextet is lower in PBE0-D3(BJ) and r²SCAN-D4 and ωB97M(2). Every value is for the quartet.", "ωB97M-V": 471.3, "PBE0-D3(BJ)": 486.5, "r²SCAN-D4": 491.0, "ωB97M(2)": 476.2}, {"member": "Ru(acac)2", "note": "In ωB97M-V the quartet of Ru(acac) is only 12 kJ/mol higher, which is too little to be sure of its spin.", "ωB97M-V": 429.6, "PBE0-D3(BJ)": 439.9, "r²SCAN-D4": 461.9, "ωB97M(2)": 445.8}, {"member": "Co(acac)2", "ωB97M-V": 439.8, "PBE0-D3(BJ)": 443.5, "r²SCAN-D4": 434.2, "ωB97M(2)": 424.8}, {"member": "Ni(acac)2", "note": "In ωB97M-V, Ni(acac)2 is a mixture of spins (⟨S²⟩ is 0.19, against 0.00 for a pure singlet), and its energy isn't corrected for that. In ωB97M-V the triplet of Ni(acac)2 is only 4 kJ/mol higher, which is too little to be sure of its spin. Its own record has more doubts. ", "ωB97M-V": 362.6, "PBE0-D3(BJ)": 360.3, "r²SCAN-D4": 395.8, "ωB97M(2)": 373.9, "CCSD(T)": 380.6}, {"member": "Pd(acac)2", "note": "ωB97M-V's reaction energy is 30 kJ/mol below CCSD(T)'s 367 (both electronic), so the main value is unsure.", "ωB97M-V": 323.4, "PBE0-D3(BJ)": 334.6, "r²SCAN-D4": 368.1, "ωB97M(2)": 358.1, "CCSD(T)": 353.2}, {"member": "Pt(acac)2", "ωB97M-V": 451.5, "PBE0-D3(BJ)": 459.7, "r²SCAN-D4": 476.9, "ωB97M(2)": 480.3, "CCSD(T)": 469.5}, {"member": "Cu(acac)2", "ωB97M-V": 292.8, "PBE0-D3(BJ)": 305.1, "r²SCAN-D4": 331.0, "ωB97M(2)": 273.1}, {"member": "Zn(acac)2", "ωB97M-V": 414.9, "PBE0-D3(BJ)": 405.3, "r²SCAN-D4": 407.1, "ωB97M(2)": 420.2, "CCSD(T)": 432.6}, {"member": "Ge(acac)2", "ωB97M-V": 348.6, "PBE0-D3(BJ)": 330.3, "r²SCAN-D4": 333.2, "ωB97M(2)": 351.5, "CCSD(T)": 334.8}, {"member": "Sn(acac)2", "ωB97M-V": 351.5, "PBE0-D3(BJ)": 336.8, "r²SCAN-D4": 344.5, "ωB97M(2)": 357.2, "CCSD(T)": 350.5}], "agreement": {"margin": 4.0, "all methods": {"on_each_member's_sign": {"agree": 15, "disagree": 0}, "on_each_pair's_order": {"agree": 91, "disagree": 9, "too_close_to_tell": 5}}, "PBE0-D3(BJ) against ωB97M-V": {"on_each_member's_sign": {"agree": 15, "disagree": 0}, "on_each_pair's_order": {"agree": 95, "disagree": 5, "too_close_to_tell": 5}, "mean_difference": -5.06, "mean_absolute_difference_as_percent_of_the_mean_size": 3.1, "mean_absolute_difference_in_changes_between_members_as_percent_of_their_mean_size": 18.4}, "r²SCAN-D4 against ωB97M-V": {"on_each_member's_sign": {"agree": 15, "disagree": 0}, "on_each_pair's_order": {"agree": 92, "disagree": 8, "too_close_to_tell": 5}, "mean_difference": 4.75, "mean_absolute_difference_as_percent_of_the_mean_size": 5.0, "mean_absolute_difference_in_changes_between_members_as_percent_of_their_mean_size": 31.8}, "ωB97M(2) against ωB97M-V": {"on_each_member's_sign": {"agree": 15, "disagree": 0}, "on_each_pair's_order": {"agree": 95, "disagree": 6, "too_close_to_tell": 4}, "mean_difference": 0.893, "mean_absolute_difference_as_percent_of_the_mean_size": 3.2, "mean_absolute_difference_in_changes_between_members_as_percent_of_their_mean_size": 22.2}, "CCSD(T) against ωB97M-V": {"on_each_member's_sign": {"agree": 10, "disagree": 0}, "on_each_pair's_order": {"agree": 41, "disagree": 1, "too_close_to_tell": 3}, "mean_difference": 4.27, "mean_absolute_difference_as_percent_of_the_mean_size": 2.9, "mean_absolute_difference_in_changes_between_members_as_percent_of_their_mean_size": 19.0}}}]}